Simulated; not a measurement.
{"formula": "MnCrTiO6", "space_group": "P4_2nm", "property": "relaxed structure and formation energy", "method": {"name": "r²SCAN+U (U = 1.7 eV on Mn, 1 eV on Cr and 1.4 eV on Ti)", "program": "dft", "known_error": "On oxides and halides with a U in our tests, it missed measured formation enthalpies by 0.03 eV per atom and volumes by 1% on average. Its competing phases and elements may have used one too. Put on one zero, their energies agreed within 0.13 meV per atom in nine of ten, but about one magnetic run in fifty ended in another state."}, "notes": ["A learned potential took the relaxation's first steps, and DFT finished it. No distortion of lower symmetry was looked for, except any that an order of spins or orbitals brings, so the crystal may be unstable against one.", "The hull is built from a list of measured and predicted phases of these elements, in the same method. Most of those were relaxed by a learned potential and then loosely by DFT, which in a few left the potential's cell as it was.", "The energies of the metals with a U, and of O₂, F₂ and Cl₂, each have a shift that is fitted to measured formation enthalpies.", "A label such as O1 counts that element's sites, in the structure's order.", "The formation energy is relative to Mn's fitted energy, Cr's fitted energy, Ti's fitted energy and O₂'s fitted energy.", "Our list of phases has no other structure of this formula, so none was compared.", "In our tests on oxides, the gap in r²SCAN with a U missed measured ones by 0.5 eV on average, and was about as often too wide as too narrow.", "r²SCAN+U can choose the wrong magnetic order, or give one to a crystal that really has none."], "caution": "Some of these results are doubtful; see the notes after them.", "structure": {"cell": {"a": 4.472, "c": 8.767}, "sites": [["Mn", "2a", 0, 0, 0], ["Cr", "2a", 0, 0, 0.3334], ["Ti", "2a", 0, 0, 0.6631], ["O", "4c", 0.1913, 0.1913, 0.1658], ["O", "4c", 0.1997, 0.1997, 0.8358], ["O", "4c", 0.2002, 0.2002, 0.4991]], "relaxed_in": "r²SCAN+U (U = 1.7 eV on Mn, 1 eV on Cr and 1.4 eV on Ti)", "before_relaxation": {"source": "a calculated one from the Alexandria database", "space_group": "P4_2nm", "cell": {"a": 4.541, "c": 8.884}, "sites": [["Mn", "2a", 0, 0, 0], ["Cr", "2a", 0, 0, 0.3334], ["Ti", "2a", 0, 0, 0.6628], ["O", "4c", 0.1924, 0.1924, 0.1664], ["O", "4c", 0.1983, 0.1983, 0.8345], ["O", "4c", 0.1992, 0.1992, 0.5008]]}}, "values": {"formation_energy_eV_per_atom": -2.368, "energy_above_hull_meV_per_atom": 37, "band_gap_eV": 0.3, "gap_is_direct": true, "least_direct_gap_eV": 0.3, "density_g_per_cm3": 4.75, "volume_Å3_per_atom": 9.74, "magnetic_order": "ferromagnetic", "kind_of_order_is_decided_in_this_method": false, "net_moment_μB_per_formula_unit": 5.0, "dimensions_of_bonding": 3, "is_polar": true, "nearest_neighbours_Å": {"Mn–O": 1.89, "Cr–O": 1.9, "Ti–O": 1.92}, "neighbours": {"Mn": "6 O (2 at 1.89, 2 at 1.90 and 2 at 1.91 Å) [MnO₆ octahedron, angles 80 to 99°]", "Cr": "6 O (4 at 1.90 and 2 at 1.93 Å) [CrO₆ octahedron, angles 79 to 99°]", "Ti": "6 O (2 at 1.92, 2 at 1.95 and 2 at 1.97 Å) [TiO₆ octahedron, angles 80 to 99°]", "O1": "1 Mn at 1.89 Å, 1 Cr at 1.90 Å and 1 Ti at 1.95 Å", "O2": "1 Cr at 1.90 Å, 1 Mn at 1.91 Å and 1 Ti at 1.97 Å", "O3": "1 Mn at 1.90 Å, 1 Ti at 1.92 Å and 1 Cr at 1.93 Å"}, "shortest_distances_of_other_pairs_Å": {"Cr–Ti": 2.89, "Mn–Cr": 2.92, "Mn–Ti": 2.95}, "lowest_mixture_of_other_formulas": [{"formula": "CrO2", "space_group": "P4_2/mnm", "share_of_atoms": 0.333, "formation_energy_eV_per_atom": -2.077, "structure_is_from": "the Materials Project"}, {"formula": "MnO2", "space_group": "P4_2/mnm", "share_of_atoms": 0.333, "formation_energy_eV_per_atom": -1.836, "structure_is_from": "the Materials Project"}, {"formula": "TiO2", "space_group": "I4_1/amd", "share_of_atoms": 0.333, "formation_energy_eV_per_atom": -3.301, "structure_is_from": "the Materials Project"}], "energy_above_that_mixture_meV_per_atom": 37}, "notes_on_the_results": {"notes": ["Through its 6 O, Mn shares edges with 1 Cr and 1 Ti, and corners with 4 Cr and 4 Ti. Through its 6 O, Cr shares edges with 1 Mn and 1 Ti, and corners with 4 Mn and 4 Ti. Through its 6 O, Ti shares edges with 1 Mn and 1 Cr, and corners with 4 Mn and 4 Cr.", "The TiO₂ in the mixture lies 8 meV per atom below its usual form, which is in space group P4_2/mnm (COD 9001681).", "The magnetic order is undecided, since the lowest states are too close to rank with confidence.", "The gap depends on the order: in r²SCAN+U and on the same k-points, another state, with opposed spins and no net moment, has a gap that is 0.46 eV wider.", "Occupations of the d shells' natural orbitals, out of 1 for each spin, with U = 1 eV on Cr and 1.7 eV on Mn and 1.4 eV on Ti: Mn, majority 0.99 × 2, 0.98, 0.50 × 2 and minority 0.32, 0.30, 0.13, 0.12, 0.09; Cr, majority 0.96, 0.95, 0.45, 0.39, 0.38 and minority 0.32, 0.31, 0.18, 0.14, 0.11; Ti, majority 0.30 × 2, 0.20, 0.19, 0.12 and minority 0.29, 0.28, 0.16 × 2, 0.12.", "The electrons with a U may settle in several states, and this is the lowest that a search found in this cell.", "The band gap is direct, at Γ. Both edges of the gap belong to the majority spin."]}, "run_times": {"relaxation_and_ground_state": ["The learned potential PET-OMat, first guess at the structure, which DFT may not use (18 atoms): 12 s on 4 vCPUs (AMD EPYC).", "r²SCAN+U single point, 25 runs (18 atoms): from 12 s (36 k-points, spin-polarised, light settings) to 51 s (128 k-points, spin-polarised, light settings) on 4 vCPUs (AMD EPYC), summing to 13 min.", "r²SCAN+U single point, 15 runs (spin-polarised): from 17 s (36 atoms, 75 k-points, light settings) to 1.7 min (36 atoms, 144 k-points) on 16 vCPUs (AMD EPYC), summing to 11 min.", "r²SCAN+U search for the lowest filling of the orbitals, 2 runs (18 atoms, 18 k-points, spin-polarised, light settings): 20 to 78 s each on 4 vCPUs (AMD EPYC).", "r²SCAN+U relaxation, 4 runs (spin-polarised): from 18 s (18 atoms, 100 k-points, 7 steps) to 2.5 min (36 atoms, 60 k-points, 13 steps) on 16 vCPUs (AMD EPYC), summing to 4.9 min.", "r²SCAN+U single point with band energies, 2 runs (18 atoms, 288 k-points, spin-polarised): 16 s (bands at 3 k-points) and 27 s (bands at 92 k-points) on 16 vCPUs (AMD EPYC).", "Together these used 5.3 vCPU-hours."]}}